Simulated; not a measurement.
{"formula": "Hf4SnSi", "space_group": "P4/mcc", "property": "orbital make-up of the electronic states", "method": {"name": "r²SCAN, with Löwdin's projections of the states", "program": "our DFT code", "known_error": "In our tests on 61 crystals, our DFT code and VASP agreed within 0.05 eV on a centre and 1 point on a share nine times in ten, but another choice of orbitals often changes a share by 10 to 60% of itself, and typically moves a centre by 0.1 eV, or by 0.3 for an early metal's d and 0.7 for a metal's p."}, "notes": ["Our DFT code projects the states on free atoms' orbitals, made orthogonal by Löwdin's method, and our own script averages over energy, so counts and shares are approximate.", "A shell's centre is the mean energy of the middle 80% of its filled states, over all its element's atoms, and its marks are the means around their 10% and 90% points. Its count includes its share of the bonds, so a formally empty shell has one too.", "Energies are from the Fermi level, and states are counted down to −17 eV. A shell may have gaps between its marks, so its centre is a mean and needn't be a level. Weight in a distant band can pull a mark far out, and the centre too.", "Densities of states are of both spins, and are converged to about 5%, except beside narrow peaks and in dips. Those at the Fermi level are averaged over about 0.1 eV, so beside a steep edge they take in its tail.", "The rest of the states lies in shells that aren't named, such as most elements' outer s, or in no orbital, as between the atoms. Most metals' empty p shells aren't projected on, so their neighbours' counts and shares take in part of that weight.", "These states are calculated without spin–orbit coupling, which would split Hf 5d and Sn 5p."], "values": {"filled_shells": {"Hf 5d": {"electrons_per_atom": 3.1, "centre_eV": -1.6, "lower_mark_eV": -5.0, "upper_mark_eV": -0.5}, "Sn 5s": {"electrons_per_atom": 1.2, "centre_eV": -8.3, "lower_mark_eV": -10.6, "upper_mark_eV": -3.3}, "Sn 5p": {"electrons_per_atom": 3.0, "centre_eV": -3.35, "lower_mark_eV": -7.2, "upper_mark_eV": -1.1}, "Si 3p": {"electrons_per_atom": 3.0, "centre_eV": -3.34, "lower_mark_eV": -6.5, "upper_mark_eV": -1.3}}, "states_at_the_fermi_level_per_eV_per_atom": 0.37, "mean_states_per_eV_per_atom_in_ranges_from_the_fermi_level": {"−1.5 to 0 eV": 1.0, "−0.3 to 0 eV": 0.4, "0 to 0.3 eV": 0.31, "0 to 1.5 eV": 0.47}, "shares_at_the_fermi_level_percent": {"Hf 5d": 85, "Sn 5p": 4, "Si 3p": 4, "Sn 5s": 1, "the rest": 7}, "states_at_the_fermi_level_per_eV_per_atom_of_its_element": {"Hf 5d": 0.47, "Sn 5s": 0.013, "Sn 5p": 0.089, "Si 3p": 0.085}}, "structure": {"cell": {"a": 6.71, "c": 5.411}, "sites": [["Hf", "8m", 0.1665, 0.3589, 0], ["Sn", "2a", 0, 0, 0.25], ["Si", "2c", 0.5, 0.5, 0.25]], "relaxed_in": "r²SCAN", "starting_structure": "a calculated one from the Alexandria database"}, "ground_state": {"method": "r²SCAN", "program": "our DFT code", "energy_above_hull_meV_per_atom": 61, "magnetic_order": "none"}, "notes_on_the_results": {"notes": ["Within 1.5 eV of the Fermi level the density of states, per eV and atom and averaged over about 0.1 eV, is highest (1.55) at −0.85 eV. It stays above half of that from −1.48 to −0.43 eV. Within 1.5 eV of the Fermi level it is lowest (0.29) at +0.25 eV."]}, "run_times": {"this_property": ["Our DFT code, r²SCAN single point with density of states (12 atoms, 252 k-points, 1,200-point k-mesh for the density of states): 21 s on 16 vCPUs (AMD EPYC)."]}}